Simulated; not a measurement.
{"formula": "Fe2RhIr9", "space_group": "P4/mmm", "property": "relaxed structure and formation energy", "method": {"name": "r²SCAN", "program": "dft", "known_error": "On magnetic metals in our tests, it missed measured formation enthalpies by 0.08 eV per atom and volumes by 2% on average. Its competing phases and elements may have used any of our builds. Put on one zero, their energies agreed within 0.13 meV per atom in nine of ten, but about one magnetic run in fifty ended in another state."}, "notes": ["A learned potential took the relaxation's first steps, and DFT finished it. No distortion of lower symmetry was looked for, except any that an order of spins or orbitals brings, so the crystal may be unstable against one.", "The values with spin–orbit coupling rest on a further run, with no atom moved and the spins started along c. All the others leave it out.", "The hull is built from a list of measured and predicted phases of these elements, in the same method. Most of those were relaxed by a learned potential and then loosely by DFT, which in a few left the potential's cell as it was.", "In our tests the cohesive energies of 22 transition metals missed by 0.4 eV per atom on average, and a compound carries its elements' errors in proportion.", "The states at the Fermi level are averaged over about 0.1 eV.", "A label such as Ir1 counts that element's sites, in the structure's order.", "The formation energy is relative to ferromagnetic bcc Fe, fcc Rh and fcc Ir.", "Our list of phases has no other structure of this formula, so none was compared.", "r²SCAN puts the magnetic metals Cr, Fe and Co too low in energy beside many of their compounds, so one that has been made can seem unstable, most of all where that element is among its competing phases. In our tests, the formation energies of CoSb, Co₂P, Zr₂Co, HfCo₂, FeGe, FeSi and Cr₃Si lay about 0.1 to 0.2 eV per atom above measured ones, but those of Pt's alloys with Cr or Fe (CrPt₃, FePt, FePt₃ and Fe₃Pt) lay about as far below.", "r²SCAN can give a metal moments that are too large, or that the real one lacks, and can choose the wrong order."], "values": {"formation_energy_eV_per_atom": -0.06, "energy_above_hull_meV_per_atom": 30, "cohesive_energy_eV_per_atom": 6.63, "band_gap_eV": 0.0, "states_at_fermi_level_per_eV_per_atom": 0.87, "unenhanced_sommerfeld_coefficient_mJ_per_K2_per_mol_of_atoms": 2.06, "density_g_per_cm3": 19.38, "volume_Å3_per_atom": 13.89, "magnetic_order": "antiferromagnetic", "kind_of_order_is_decided_in_this_method": true, "net_moment_μB_per_formula_unit": 0.0, "formation_energy_with_spin_orbit_eV_per_atom": -0.068, "band_gap_with_spin_orbit_eV": 0.0, "states_at_fermi_level_with_spin_orbit_per_eV_per_atom": 0.88, "dimensions_of_bonding": 3, "is_polar": false, "nearest_neighbours_Å": {"Fe–Ir": 2.68, "Ir–Ir": 2.69, "Rh–Ir": 2.7}, "neighbours": {"Fe": "12 Ir (4 at 2.68, 4 at 2.70 and 4 at 2.71 Å) [cuboctahedron]", "Rh": "12 Ir (4 at 2.70 and 8 at 2.71 Å) [cuboctahedron]", "Ir1": "4 Rh at 2.70 Å and 8 Ir at 2.71 Å [cuboctahedron]", "Ir2": "4 Fe at 2.68 Å and 8 Ir (4 at 2.69 and 4 at 2.70 Å) [cuboctahedron]", "Ir3": "8 Ir (4 at 2.69 and 4 at 2.70 Å) and 4 Fe at 2.70 Å [cuboctahedron]", "Ir4": "8 Ir (6 at 2.70 and 2 at 2.71 Å), 2 Rh at 2.71 Å and 2 Fe at 2.71 Å [cuboctahedron]"}, "shortest_distances_of_other_pairs_Å": {"Fe–Fe": 3.77, "Rh–Rh": 3.81, "Fe–Rh": 3.85}, "lowest_mixture_of_other_formulas": [{"formula": "FeIr7", "space_group": "Fm-3m", "share_of_atoms": 0.815, "formation_energy_eV_per_atom": -0.071, "structure_is_from": "Alexandria"}, {"formula": "FeRh", "space_group": "Pm-3m", "share_of_atoms": 0.13, "formation_energy_eV_per_atom": -0.235, "structure_is_from": "the Materials Project"}, {"formula": "RhIr2", "space_group": "Immm", "share_of_atoms": 0.056, "formation_energy_eV_per_atom": -0.027, "structure_is_from": "Alexandria"}], "energy_above_that_mixture_meV_per_atom": 30}, "structure": {"cell": {"a": 3.813, "c": 11.465}, "sites": [["Fe", "2g", 0, 0, 0.3354], ["Rh", "1a", 0, 0, 0], ["Ir", "1c", 0.5, 0.5, 0], ["Ir", "2e", 0, 0.5, 0.5], ["Ir", "2h", 0.5, 0.5, 0.3341], ["Ir", "4i", 0, 0.5, 0.1674]], "relaxed_in": "r²SCAN", "before_relaxation": {"source": "a calculated one from the Alexandria database", "space_group": "P4/mmm", "cell": {"a": 3.843, "c": 11.488}, "sites": [["Fe", "2g", 0, 0, 0.3328], ["Rh", "1a", 0, 0, 0], ["Ir", "1c", 0.5, 0.5, 0], ["Ir", "2e", 0, 0.5, 0.5], ["Ir", "2h", 0.5, 0.5, 0.334], ["Ir", "4i", 0, 0.5, 0.1698]]}}, "run_times": {"relaxation_and_ground_state": ["The learned potential PET-OMat, first guess at the structure, which DFT may not use (12 atoms): 10 s on 4 vCPUs (AMD EPYC).", "r²SCAN single point, 2 runs (12 atoms, spin-polarised): 25 s (50 k-points) and 51 s (256 k-points, light settings) on 4 vCPUs (AMD EPYC).", "r²SCAN relaxation, 4 runs (spin-polarised): from 18 s (12 atoms, 256 k-points, 5 steps) to 87 s (24 atoms, 400 k-points, 4 steps) on 16 vCPUs, summing to 3.5 min.", "r²SCAN single point, 3 runs (12 atoms, 256 k-points, light settings): from 13 s to 30 s (spin-polarised) on 4 vCPUs, summing to 65 s.", "r²SCAN single point, 14 runs (spin-polarised): from 10 s (24 atoms, 128 k-points, light settings) to 51 s (24 atoms, 400 k-points) on 16 vCPUs, summing to 5.0 min.", "r²SCAN single point with band energies (24 atoms, 400 k-points, bands at 113 k-points, spin-polarised): 94 s on 16 vCPUs (AMD EPYC).", "r²SCAN single point with density of states (24 atoms, 60 k-points, 480-point k-mesh for the density of states, spin-polarised): 39 s on 16 vCPUs (AMD EPYC).", "r²SCAN+SOC single point with density of states (24 atoms, 60 k-points, 480-point k-mesh for the density of states): 2.1 min on 16 vCPUs (AMD EPYC).", "Together these used 3.6 vCPU-hours."]}}